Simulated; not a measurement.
{"formula": "Sr2Zn3AlSn4", "space_group": "P-4m2", "property": "optical response and colour of a metal", "method": {"name": "r²SCAN", "program": "dft", "known_error": "In our tests on 21 metals, its reflectance near 633 nm missed the measured one by 4 percentage points in the median, but by 19 to 28 in copper, TiN and AuAl₂, and in an earlier test by 38 in VN."}, "notes": ["The spectrum is that of independent particles, without local fields or spin–orbit coupling. The free electrons' damping isn't calculated, but taken as 0.1 eV. The transitions between bands are smeared by 0.1 eV, and their lifetimes, which would smooth peaks and dips, are left out.", "A reflectance is a flat surface's at normal incidence, and the colour is that of its mirror reflection in daylight. They and ε are means over polarisations. The film is free-standing and has that mean ε, and the sunlight is AM1.5G. The sphere is far smaller than the wavelength, and a value for a range is a mean over photon energy. The dip is the lowest clear local minimum from 390 to 750 nm, and its place is only rough.", "The lowest plasmon is taken as the first energy at which ε₁ rises through zero with an ε₂ under 2, or under 5 if that zero is sharp. The strongest peak of energy loss can lie far higher. Over 8 eV ε₁ often grazes zero, so the plasmon can be many eV wide, and another zero could have counted. Its energy hasn't been tested against measurement."], "values": {"unscreened_plasma_energy_of_free_electrons_eV": 4.75, "least_unscreened_plasma_energy_over_polarisations_eV": 0.83, "polarisation_of_plasmon_and_onset": "across c", "lowest_plasmon_eV": 12.37, "interband_onset_eV": null, "reflectance_percent": {"450 nm": 59, "550 nm": 56, "633 nm": 55, "650 nm": 55}, "permittivity_at_633_nm": {"ε1": 7.7, "ε2": 26}, "dip_in_reflectance": {"wavelength_nm": 720, "reflectance_percent": 53}, "interband_ε2": {"0.5 eV": 24, "0.75 eV": 14, "1 eV": 15, "1.25 eV": 15, "1.5 eV": 16, "2 eV": 26, "3 eV": 20, "5 eV": 4.7}, "colour_CIELAB": {"L*": 79, "a*": 1, "b*": -3, "C*": 3}, "sunlight_absorbed_by_an_opaque_piece_percent": 40, "daylight_through_a_10_nm_film_percent": 17, "width_of_hyperbolic_range_eV": 0.76, "absorption_of_a_small_sphere_in_water_um2_per_um3": {"400 to 700 nm": 11, "700 to 1350 nm": 5.2}, "mean_interband_ε2_from_800_to_2500_nm": 16}, "structure": {"cell": {"a": 4.706, "c": 11.186}, "sites": [["Sr", "2g", 0, 0.5, 0.2505], ["Zn", "1a", 0, 0, 0], ["Zn", "2g", 0, 0.5, 0.6331], ["Al", "1b", 0.5, 0.5, 0], ["Sn", "1c", 0.5, 0.5, 0.5], ["Sn", "1d", 0, 0, 0.5], ["Sn", "2g", 0, 0.5, 0.8675]], "relaxed_in": "r²SCAN", "starting_structure": "a calculated one from the Alexandria database"}, "ground_state": {"method": "r²SCAN", "program": "dft", "energy_above_hull_meV_per_atom": 20, "magnetic_order": "none"}, "notes_on_the_results": {"notes": ["The free electrons' plasma energy is 4.75 eV (5.8 across c and 0.8 along c). The plasmon is given for light polarised across c, where the crystal conducts best. That polarisation's ε₁ first rises through zero at 1.67 eV, but with an ε₂ of 18 that is too damped to count as a plasmon. The lowest zero that is sharp, or has little loss, is the plasmon at 12.37 eV.", "Up to 8 eV, the mean ε₂ of the transitions between bands has a local peak of 26 at 2.0 eV. For light polarised across c, the ε₂ of the transitions between bands is already over 1 at 0.3 eV, the lowest energy that is looked at, so no onset is given. A clear window, in which it stays under 1 just above the plasmon, is looked for only where the plasmon lies under 5 eV.", "At 633 nm, depending on the polarisation, it reflects 54% across c and 58% along c, a contrast of 4 points.", "The absorption of a small sphere of it in water has no strong, clear peak between 0.5 and 5 eV, but rises to 88 μm² per μm³ by 5 eV. The sphere's plasmon needs ε₁ near −3.5 and a small ε₂.", "From 0.3 eV, the lowest energy that is looked at, to 1.06 eV the crystal is hyperbolic: ε₁ is negative for one polarisation and positive for another, and in both larger in size than ε₂. The loss matters least at 0.36 eV, where ε is −266 + 108i across c and 24 + 5.5i along c. Its upper end is set by the negative ε₁, and just beyond it ε is −18 + 19i across c."]}, "run_times": {"this_property": ["r²SCAN single point with independent-particle optics (10 atoms, 256 k-points, 128-point k-mesh for the optics, 138 bands, k·p interpolation between the k-points): 2.5 min on 4 vCPUs (AMD EPYC)."]}}